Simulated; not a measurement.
{"formula": "ScTiAl2", "space_group": "P4/mmm", "property": "Bader charges", "method": {"name": "r²SCAN, with Bader's analysis of the density", "program": "our DFT code", "known_error": "In our tests on over 100 crystals, our DFT code's and VASP's mean charges of an element differed by 0.01 e in the median, and by about 0.3 e at most, in perchlorates, where our DFT code's match a calculation with all the electrons."}, "notes": ["A Bader charge is not an oxidation state: in a salt it's usually smaller, and in an alloy it also counts how the atoms share the space.", "Our own script averages the atoms' charges, and gives any maximum of the density on a bond between two like atoms of a non-metal or metalloid to those atoms.", "Electrons between the atoms, as in an electride, count as an atom's unless the density has a maximum there."], "caution": "The crystal's structure or ground state is in some doubt; see the notes after the results.", "structure": {"cell": {"a": 2.916, "c": 8.273}, "sites": [["Sc", "1a", 0, 0, 0], ["Ti", "1b", 0, 0, 0.5], ["Al", "2h", 0.5, 0.5, 0.2642]], "relaxed_in": "r²SCAN", "starting_structure": "a calculated one from the Alexandria database"}, "values": {"mean_charges_e": {"Sc": 1.19, "Ti": 0.81, "Al": -1.0}, "mean_basin_volumes_Å3": {"Sc": 12.6, "Ti": 13.2, "Al": 22.3}}, "ground_state": {"method": "r²SCAN", "program": "our DFT code", "energy_above_hull_meV_per_atom": 25, "magnetic_order": "ferrimagnetic", "kind_of_order_is_decided_in_this_method": false}, "notes_on_the_results": {"notes": ["The remaining notes are on the crystal's structure and ground state.", "DFT often gives a metal weak moments that the real one lacks, so this one's may not be real."]}, "run_times": {"this_property": ["Our DFT code, r²SCAN single point with Bader charges (4 atoms, 3,072 k-points, spin-polarised): 57 s on 4 vCPUs (AMD EPYC)."]}}